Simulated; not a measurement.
{"material": "amorphous SiO₂/largely crystalline HfO₂ with an oxide layer of 75% Ba and 25% Ta", "family": "dipole layers between amorphous silica and largely crystalline hafnia", "design": {"dopant": "Ta", "codopant": "Ba", "share": 75}, "added_cations_1e14_per_cm2": {"Ba": 5.44, "Ta": 1.81}, "method": "Learned potentials made this structure. NEP89 quenched the two films, and PET-MAD relaxed them, and then, with every mass set to 25 u, melted the middle of the stack at 5000 K, held it at 3200 K for 4.5 ps, cooled it to 1400 K in 9 ps and then to 100 K, and relaxed it. r²SCAN at 500 eV (PAW, Γ point, dipole correction) then relaxed it for up to 12 steps, towards 0.12 eV/Å. Atoms tagged 0 stayed where the potentials put them, and those tagged 2 moved as one body. The undoped stacks' and crystalline oxides' values were calculated beforehand in the DFT code, with the same PAW files. A threshold shift is the vacuum step of a blank, which is the same stack with a layer of HfO₂, less this stack's.", "check_against_measurements": "This method missed its check: for six elements, differences between mean shifts were 0.32 V off, where 0.25 was allowed and predicting no change gives 0.44. That supports a large change's direction, and not its size. The other quantities are unchecked. No measured shift was compared for Ba.", "limits": "There is no silicon channel, gate metal or fixed charge, and the layer was put at the interface by hand. The potentials have no explicit long-range electrostatics. PET-MAD's energies favour large dipoles more than r²SCAN's do, so it probably exaggerates differences between layers. The slab's free faces can set its gap. The melt's height is fixed by an assumed volume for each oxide, which the added thickness mostly repeats.", "note": "This is one small glass. Its step scatters from glass to glass by 0.6 to 1.2 V, depending on the layer, so only the mean of many is a prediction. A state's shares are as the DFT code divides it among the atoms, and another division would give other shares.", "zero_of_the_shifts": "The blank only adds HfO₂ to HfO₂, which should shift nothing, yet its vacuum step lies 0.26 ± 0.05 V from that of the stack with no layer, for an unknown cause. So the zero of these shifts is unsure by about that much, and those from the blank were mostly more negative than the measured ones.", "threshold_shift_of_all_cells_V": {"mean": -1.09, "standard_error": 0.079, "cells": 127, "mean_from_the_stack_with_no_layer": -0.825}, "r2SCAN": {"vacuum_step_hafnia_less_silica_eV": -0.683, "slab_gap_eV": 4.022, "highest_filled_state_shares": {"Si": 0.02, "O": 0.95, "Hf": 0.0, "Ba": 0.03, "Ta": 0.0}, "lowest_empty_state_shares": {"Si": 0.01, "O": 0.35, "Hf": 0.05, "Ba": 0.01, "Ta": 0.58}, "threshold_shift_V": -1.229, "largest_force_left_eV_per_angstrom": 0.091, "dopants": {"Ba": {"effective_coordination_number": 5.91, "oxygen_bond_angstrom": 2.74, "share_of_its_oxygens_on_Si": 0.62, "share_of_its_oxygens_on_Hf": 0.45}, "Ta": {"effective_coordination_number": 4.66, "oxygen_bond_angstrom": 1.925, "share_of_its_oxygens_on_Si": 0.6, "share_of_its_oxygens_on_Hf": 0.3}}, "Si_O_Si_bridges": 40, "oxygens_on_one_Si": 16, "O_O_bonds": 0}, "structure_from_the_learned_potentials": {"cell_angstrom": [10.5, 10.5, 30.0], "elements": "Si Si O O O O Si Si O Si Si Si O O Si O O O O O Si Si Si O Si Si O O Si Si O Si O O O O O Si Si O O O O O O O O O O O Si O Si O O O Si O O O Si O O O O O O O O Si Si O O O O O O O O Hf Hf O Hf Hf O O Hf O O Hf Hf O O O Hf O O O O O O O Hf O O Hf Hf Hf Hf O O Hf Hf O O O Hf Hf O O O O O O Hf O O Hf Hf O O O O Hf O O Hf O O O Hf O Hf O Ba O O O Ba O Ba O O O Ba O O Ta Ta O Ba Ba O", "tags": "0101000101110111110101010110000011101111000110111011010110100001100110101222221122222221122112121212111111122221122122211121221212122111112211111111111111111111111", "positions_angstrom": [[0.085, 1.847, 6.424], [1.024, 8.117, 9.397], [5.733, 1.923, 9.087], [10.103, 1.822, 12.128], [9.48, 2.924, 5.793], [9.494, 8.159, 6.364], [8.336, 3.964, 6.42], [2.848, 4.555, 17.306], [6.788, 7.422, 6.135], [0.07, 1.049, 13.517], [6.902, 2.016, 10.247], [2.033, 10.245, 11.516], [6.843, 3.628, 5.846], [1.655, 3.502, 11.784], [4.13, 8.175, 11.436], [0.798, 2.07, 14.504], [3.141, 7.162, 12.249], [9.276, 6.463, 17.147], [8.656, 5.58, 6.316], [0.826, 8.122, 16.473], [0.212, 9.227, 6.716], [0.047, 3.27, 11.584], [4.4, 2.756, 8.692], [9.565, 4.388, 12.322], [8.275, 7.118, 6.796], [8.776, 7.207, 9.919], [2.997, 7.341, 14.951], [4.267, 8.167, 5.353], [3.259, 9.254, 6.103], [3.869, 7.798, 8.472], [1.657, 8.867, 5.992], [5.261, 3.991, 6.106], [6.145, 2.897, 13.444], [8.224, 5.787, 10.478], [1.189, 10.367, 12.914], [4.216, 2.88, 5.482], [5.421, 7.924, 12.386], [5.474, 1.541, 12.852], [8.053, 4.698, 11.615], [3.598, 3.241, 10.009], [1.594, 2.156, 5.875], [10.28, 0.24, 6.228], [2.362, 7.375, 8.9], [4.609, 7.958, 9.901], [1.665, 5.338, 16.554], [8.092, 7.309, 8.417], [8.319, 1.604, 9.554], [9.355, 0.288, 14.216], [7.258, 3.475, 10.908], [3.715, 9.208, 7.674], [6.415, 4.354, 14.029], [8.646, 8.31, 11.04], [5.203, 6.975, 6.032], [7.235, 4.28, 15.384], [8.313, 3.641, 8.001], [5.676, 0.405, 13.923], [9.654, 7.876, 16.385], [0.012, 2.103, 8.026], [10.43, 6.982, 9.732], [4.516, 6.73, 7.472], [3.172, 1.799, 6.152], [5.078, 5.465, 5.407], [3.427, 1.845, 7.763], [2.102, 1.159, 10.748], [10.123, 3.519, 10.047], [3.462, 0.288, 5.596], [4.916, 3.97, 7.719], [3.553, 9.69, 11.647], [6.36, 1.12, 11.492], [9.313, 2.744, 8.894], [2.868, 2.514, 11.265], [0.502, 9.185, 8.334], [9.084, 9.244, 17.094], [4.266, 4.289, 22.834], [1.79, 2.534, 24.592], [4.599, 6.038, 24.646], [9.848, 2.531, 24.646], [1.79, 6.036, 24.593], [5.611, 6.049, 20.851], [9.324, 6.045, 19.29], [3.156, 9.535, 23.119], [7.038, 9.537, 24.59], [5.744, 7.784, 24.22], [0.492, 4.281, 24.221], [4.266, 0.786, 22.835], [1.738, 7.786, 22.633], [0.491, 7.782, 24.22], [7.852, 7.728, 19.044], [10.398, 7.817, 19.113], [0.494, 0.782, 24.222], [8.407, 9.534, 23.119], [9.426, 2.366, 17.112], [5.187, 4.333, 19.03], [9.518, 0.783, 22.834], [4.067, 2.523, 19.205], [6.989, 7.782, 22.633], [2.634, 4.462, 18.978], [1.79, 9.534, 24.592], [0.291, 9.552, 20.811], [7.04, 6.037, 24.593], [0.307, 2.504, 20.666], [5.222, 0.838, 18.774], [6.719, 4.267, 20.516], [5.088, 7.783, 19.027], [5.553, 2.509, 20.672], [1.341, 7.783, 20.557], [1.32, 4.271, 20.555], [3.155, 6.038, 23.119], [5.741, 0.785, 24.221], [4.598, 9.535, 24.646], [7.036, 2.534, 24.591], [4.092, 9.656, 19.159], [9.259, 9.514, 19.256], [9.849, 6.032, 24.644], [1.738, 4.285, 22.636], [2.86, 9.438, 20.807], [8.405, 2.532, 23.12], [8.406, 6.033, 23.119], [4.596, 2.538, 24.647], [8.078, 9.547, 20.958], [2.865, 2.596, 20.889], [5.784, 7.729, 14.994], [9.516, 4.281, 22.835], [8.089, 2.551, 20.908], [3.156, 2.537, 23.119], [6.988, 0.784, 22.635], [2.709, 0.815, 18.956], [5.741, 4.286, 24.222], [9.329, 2.553, 19.085], [6.986, 4.286, 22.636], [8.123, 5.995, 20.986], [1.739, 0.787, 22.634], [9.517, 7.784, 22.832], [6.622, 7.841, 20.567], [7.94, 4.366, 18.913], [2.831, 6.041, 21.043], [6.701, 0.834, 20.479], [3.391, 9.081, 17.186], [4.267, 7.787, 22.832], [9.848, 9.532, 24.646], [1.379, 0.763, 20.509], [0.294, 6.02, 20.815], [4.106, 6.044, 19.5], [5.555, 9.628, 20.648], [6.611, 6.223, 16.989], [1.27, 9.022, 10.739], [2.461, 7.35, 18.857], [7.948, 0.771, 18.913], [0.484, 7.501, 12.888], [3.915, 5.878, 17.267], [7.492, 0.994, 16.167], [3.964, 2.053, 12.359], [10.499, 0.688, 18.948], [7.208, 5.234, 12.88], [1.209, 0.678, 16.63], [10.462, 4.325, 18.968], [9.331, 7.659, 14.818], [4.548, 6.992, 13.917], [2.528, 7.46, 16.859], [3.382, 3.056, 17.123], [9.941, 4.248, 15.57], [7.542, 9.168, 13.173], [4.977, 5.174, 14.155]]}, "structure_after_r2SCAN": {"cell_angstrom": [10.5, 10.5, 30.0], "elements": "Si Si O O O O Si Si O Si Si Si O O Si O O O O O Si Si Si O Si Si O O Si Si O Si O O O O O Si Si O O O O O O O O O O O Si O Si O O O Si O O O Si O O O O O O O O Si Si O O O O O O O O Hf Hf O Hf Hf O O Hf O O Hf Hf O O O Hf O O O O O O O Hf O O Hf Hf Hf Hf O O Hf Hf O O O Hf Hf O O O O O O Hf O O Hf Hf O O O O Hf O O Hf O O O Hf O Hf O Ba O O O Ba O Ba O O O Ba O O Ta Ta O Ba Ba O", "tags": "0101000101110111110101010110000011101111000110111011010110100001100110101222221122222221122112121212111111122221122122211121221212122111112211111111111111111111111", "positions_angstrom": [[0.085, 1.847, 6.424], [1.014, 8.104, 9.394], [5.733, 1.923, 9.087], [10.068, 1.75, 12.03], [9.48, 2.924, 5.793], [9.494, 8.159, 6.364], [8.336, 3.964, 6.42], [2.592, 4.488, 17.181], [6.788, 7.422, 6.135], [0.016, 1.005, 13.44], [6.907, 1.998, 10.233], [2.031, 10.223, 11.492], [6.843, 3.628, 5.846], [1.632, 3.445, 11.775], [4.104, 8.136, 11.405], [0.659, 2.078, 14.428], [3.075, 7.118, 12.15], [9.029, 6.391, 17.046], [8.656, 5.58, 6.316], [0.597, 8.036, 16.338], [0.212, 9.227, 6.716], [0.023, 3.225, 11.574], [4.4, 2.756, 8.692], [9.526, 4.314, 12.333], [8.275, 7.118, 6.796], [8.786, 7.189, 9.91], [2.804, 7.272, 14.831], [4.267, 8.167, 5.353], [3.259, 9.254, 6.103], [3.869, 7.798, 8.472], [1.657, 8.867, 5.992], [5.261, 3.991, 6.106], [6.138, 2.839, 13.392], [8.238, 5.779, 10.497], [1.206, 10.374, 12.895], [4.216, 2.88, 5.482], [5.364, 7.84, 12.38], [5.447, 1.494, 12.804], [8.035, 4.67, 11.609], [3.593, 3.242, 10.004], [1.594, 2.156, 5.875], [10.28, 0.24, 6.228], [2.362, 7.375, 8.9], [4.631, 7.951, 9.884], [1.426, 5.277, 16.412], [8.092, 7.309, 8.417], [8.325, 1.592, 9.54], [9.336, 0.174, 14.122], [7.239, 3.465, 10.877], [3.715, 9.208, 7.674], [6.317, 4.313, 13.972], [8.66, 8.315, 11.007], [5.203, 6.975, 6.032], [7.061, 4.245, 15.364], [8.313, 3.641, 8.001], [5.613, 0.356, 13.878], [9.423, 7.794, 16.287], [0.012, 2.103, 8.026], [10.429, 6.955, 9.692], [4.516, 6.73, 7.472], [3.172, 1.799, 6.152], [5.078, 5.465, 5.407], [3.427, 1.845, 7.763], [2.111, 1.122, 10.694], [10.114, 3.528, 10.042], [3.462, 0.288, 5.596], [4.916, 3.97, 7.719], [3.546, 9.656, 11.632], [6.362, 1.084, 11.463], [9.313, 2.744, 8.894], [2.852, 2.481, 11.236], [0.502, 9.185, 8.334], [8.846, 9.161, 16.986], [3.926, 4.22, 22.72], [1.449, 2.464, 24.477], [4.258, 5.969, 24.531], [9.508, 2.462, 24.532], [1.45, 5.967, 24.478], [5.302, 5.978, 20.751], [9.044, 5.976, 19.193], [2.816, 9.466, 23.004], [6.698, 9.468, 24.476], [5.403, 7.715, 24.106], [0.152, 4.211, 24.107], [3.926, 0.717, 22.72], [1.398, 7.717, 22.519], [0.151, 7.713, 24.106], [7.567, 7.656, 18.934], [10.121, 7.752, 18.996], [0.154, 0.712, 24.107], [8.066, 9.465, 23.004], [9.18, 2.294, 17.01], [4.899, 4.265, 18.928], [9.178, 0.714, 22.719], [3.774, 2.445, 19.093], [6.648, 7.713, 22.519], [2.344, 4.408, 18.844], [1.449, 9.464, 24.477], [-0.025, 9.481, 20.709], [6.7, 5.968, 24.479], [-0.004, 2.432, 20.55], [4.938, 0.76, 18.662], [6.415, 4.193, 20.405], [4.8, 7.712, 18.93], [5.237, 2.433, 20.561], [1.043, 7.715, 20.442], [1.024, 4.2, 20.433], [2.815, 5.968, 23.005], [5.401, 0.715, 24.107], [4.258, 9.465, 24.531], [6.696, 2.464, 24.476], [3.801, 9.586, 19.058], [8.973, 9.443, 19.152], [9.509, 5.963, 24.529], [1.398, 4.216, 22.521], [2.542, 9.366, 20.691], [8.065, 2.462, 23.005], [8.066, 5.963, 23.004], [4.256, 2.469, 24.532], [7.759, 9.478, 20.839], [2.548, 2.542, 20.764], [5.589, 7.663, 14.991], [9.176, 4.211, 22.72], [7.77, 2.479, 20.792], [2.816, 2.468, 23.004], [6.648, 0.715, 22.52], [2.426, 0.743, 18.854], [5.401, 4.217, 24.108], [9.041, 2.481, 18.975], [6.646, 4.217, 22.521], [7.808, 5.93, 20.868], [1.398, 0.718, 22.52], [9.177, 7.714, 22.717], [6.321, 7.772, 20.452], [7.655, 4.296, 18.806], [2.516, 5.97, 20.922], [6.396, 0.761, 20.361], [3.158, 9.03, 17.056], [3.927, 7.717, 22.718], [9.508, 9.463, 24.531], [1.074, 0.689, 20.396], [-0.01, 5.952, 20.7], [3.815, 5.974, 19.403], [5.238, 9.563, 20.545], [6.36, 6.114, 16.959], [1.249, 8.999, 10.74], [2.187, 7.305, 18.731], [7.667, 0.699, 18.801], [0.49, 7.53, 12.992], [3.655, 5.816, 17.161], [7.274, 0.874, 16.087], [3.944, 2.015, 12.33], [10.219, 0.606, 18.833], [7.165, 5.192, 12.865], [0.975, 0.619, 16.53], [10.18, 4.256, 18.851], [9.107, 7.581, 14.72], [4.412, 6.919, 13.863], [2.312, 7.399, 16.746], [3.132, 2.989, 17.013], [9.726, 4.196, 15.488], [7.481, 9.1, 13.107], [4.857, 5.094, 14.036]]}, "run_times": ["melt and quench of 2 cells with the learned potential PET-MAD, 64 runs (163 atoms): 2,052 to 5,131 s each on 4 vCPUs (AMD EPYC, Intel Xeon).", "r²SCAN relaxation, 128 runs (163 atoms): 124 to 1,197 s each on 16 vCPUs (AMD EPYC, Intel Xeon).", "HSE06 single point, 4 runs (163 atoms): 412 to 1,347 s each on 16 vCPUs (AMD EPYC, Intel Xeon)."]}